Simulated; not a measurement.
{"formula": "Pd2Pt5Sn", "space_group": "Pbam", "property": "electric field gradients and quadrupole couplings", "method": {"name": "r²SCAN", "program": "our DFT code", "known_error": "These runs use's own PAW data, which differ from the ground state's."}, "notes": ["The gradients are for atoms at rest. Vzz is the tensor's principal value of largest size. A coupling is the size of eQVzz/h, for the isotope's tabulated quadrupole moment Q (Stone, IAEA, INDC(NDS)-0833, 2021). A site's number counts its element's sites in the structure's order.", "Spin–orbit coupling is left out, which can move the gradients at and beside Pt and Sn. In our tests it moved some heavy elements' by next to nothing, and Bi's in Bi₂Se₃ by over half."], "caution": "Some of these results are doubtful; see the notes after them.", "values": {"sites": {"Pd": {"Vzz_1e21_V_per_m2": -3.09, "asymmetry": 0.56, "isotope": "105Pd", "quadrupole_coupling_size_MHz": 49.3, "highest_NQR_line_MHz": 14.0}, "Pt1": {"Vzz_1e21_V_per_m2": 8.82, "asymmetry": 0.77, "Vzz_axis": "at 53° to its shortest bond (to Pt)"}, "Pt2": {"Vzz_1e21_V_per_m2": -5.49, "asymmetry": 0.13, "Vzz_axis": "at 46° to its shortest bond (to Pt)"}, "Pt3": {"Vzz_1e21_V_per_m2": 2.89, "asymmetry": 0.91, "Vzz_axis": "at 22° to its shortest bond (to Sn)"}, "Sn": {"Vzz_1e21_V_per_m2": -4.04, "asymmetry": 0.22}}}, "structure": {"cell": {"a": 5.597, "b": 11.204, "c": 3.994}, "sites": [["Pd", "4g", 0.238, 0.3777, 0], ["Pt", "2b", 0, 0, 0.5], ["Pt", "4g", 0.2357, 0.128, 0], ["Pt", "4h", 0.0148, 0.7482, 0.5], ["Sn", "2d", 0, 0.5, 0.5]], "relaxed_in": "r²SCAN", "starting_structure": "a calculated one from the Alexandria database"}, "ground_state": {"method": "r²SCAN", "program": "our DFT code", "energy_above_hull_meV_per_atom": 15, "magnetic_order": "none"}, "notes_on_the_results": {"notes": ["At Pt2, a coarser mesh of k-points changes the gradient by 6%.", "At Pt3, a coarser mesh of k-points changes the gradient by 17%.", "By Löwdin's projections in our DFT code, Pt1's d orbitals hold 9.03 electrons, and dxy + dx²−y² − (dxz + dyz)/2 − dz² is +0.02, with z along the axis of Vzz; Pt2's d orbitals hold 9.03 electrons, and dxy + dx²−y² − (dxz + dyz)/2 − dz² is +0.01, with z along the axis of Vzz; Pt3's d orbitals hold 9.03 electrons, and dxy + dx²−y² − (dxz + dyz)/2 − dz² is +0.02, with z along the axis of Vzz. These counts move charge from anions to cations, so they compare only between sites with like neighbours, and to about 0.03 electron. A positive imbalance makes Vzz more positive, but uneven p orbitals, which aren't counted, often outweigh it.", "The gradient at Pd, Pt1, Pt2 and Pt3 is what is left of large parts that cancel. In our repeats of gradients over 0.3 × 10²¹ V/m² that passed our other checks, our DFT code's and VASP's sizes differed by over a quarter at 3 of 36 sites of Pd.", "At Pd and Sn, a coarser mesh of k-points may change the gradient by up to a quarter, or by 0.04 × 10²¹ V/m² where it is small.", "We haven't compared a gradient at Pt1, Pt2 and Pt3 with measurement, so the known error doesn't cover it.", "Where the asymmetry is near 1, Vzz's sign and axis say little."]}, "run_times": {"this_property": ["Our DFT code, r²SCAN single point with electric field gradients (16 atoms, 704 k-points): 3.4 min on 4 vCPUs (Intel Xeon).", "Our DFT code, r²SCAN single point with electric field gradients on a coarser k-mesh as a check (16 atoms, 378 k-points): 2.2 min on 4 vCPUs (Intel Xeon).", "Our DFT code, r²SCAN single point (16 atoms, 378 k-points): 66 s on 16 vCPUs (Intel Xeon).", "Together these used 40 vCPU-minutes."]}}